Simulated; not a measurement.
{"series": "One layer on GaSe, antiparallel, on a common lattice", "what_changes": "the upper layer", "about": "These values are gathered from the members' own records, and the series may have further members that aren't given here. A pair of members is compared in the methods that have both. The methods disagree on it if two put it in opposite orders, each by more than any stated margin, and it's otherwise too close to tell if one is within that margin. Signs are counted likewise. A percentage is null where the mean size is within the margin. Agreement between methods doesn't show that they're right.", "quantities": [{"quantity": "the size of the change in the potential's step between the two hollow stackings, in mV", "methods_and_checks": ["Plane-wave PAW DFT in VASP, for free-standing layers with static nuclei, each in its method's own structure. Any values in HSE06 or the RPA are instead single points on the r²SCAN+rVV10 structures. Each layer's type of structure is assumed, and it may never have been made in that form. r²SCAN+rVV10's steps are 10% off measured ones in bilayers and 20% in thicker stacks, for BN and dichalcogenides. It puts MoS₂'s above those of WS₂, MoSe₂ and WSe₂, where the one study of all four puts it lowest. Barriers, binding energies and gaps weren't checked against measurements, and the one wall's width that was is 51% too large. "], "members": [{"member": "CdCl₂", "r²SCAN+rVV10": 23.1, "LDA": 26.7, "HSE06-D3(BJ)": 22.6}, {"member": "CdI₂-type ZnBr₂", "note": "Its own record lists a doubt.", "r²SCAN+rVV10": 14.3, "LDA": 23.7, "HSE06-D3(BJ)": 12.4}, {"member": "GaSe-type AlSe", "r²SCAN+rVV10": 16.9, "LDA": 28.0, "HSE06-D3(BJ)": 15.4}, {"member": "GaSe-type GaInS₂ (S–Ga–In–S from the bottom)", "r²SCAN+rVV10": 11.2, "LDA": 2.1, "HSE06-D3(BJ)": 14.4}, {"member": "GaSe-type GaInS₂ (S–In–Ga–S from the bottom)", "r²SCAN+rVV10": 13.2, "LDA": 8.0, "HSE06-D3(BJ)": 13.7}, {"member": "GaSe-type Ga₂SSe (Se–Ga–Ga–S from the bottom)", "r²SCAN+rVV10": 0.2, "LDA": 1.4, "HSE06-D3(BJ)": 0.3}, {"member": "GaSe-type Ga₂SSe (S–Ga–Ga–Se from the bottom)", "r²SCAN+rVV10": 6.5, "LDA": 0.9, "HSE06-D3(BJ)": 10.0}, {"member": "HfSSe (Se–Hf–S from the bottom)", "r²SCAN+rVV10": 44.0, "LDA": 70.5, "HSE06-D3(BJ)": 33.3}, {"member": "HfSSe (S–Hf–Se from the bottom)", "r²SCAN+rVV10": 18.8, "LDA": 26.0, "HSE06-D3(BJ)": 24.0}, {"member": "HfSe₂", "r²SCAN+rVV10": 36.3, "LDA": 57.9, "HSE06-D3(BJ)": 26.8}, {"member": "MgBr₂", "r²SCAN+rVV10": 18.4, "LDA": 28.5, "HSE06-D3(BJ)": 16.5}, {"member": "PtSe₂", "r²SCAN+rVV10": 75.8, "LDA": 131.8, "HSE06-D3(BJ)": 69.8}, {"member": "SnSSe (Se–Sn–S from the bottom)", "r²SCAN+rVV10": 24.0, "LDA": 33.3, "HSE06-D3(BJ)": 19.5}, {"member": "SnSSe (S–Sn–Se from the bottom)", "r²SCAN+rVV10": 2.9, "LDA": 25.9, "HSE06-D3(BJ)": 1.6}, {"member": "SnSe₂", "r²SCAN+rVV10": 13.6, "LDA": 16.6, "HSE06-D3(BJ)": 11.9}, {"member": "SnS₂", "r²SCAN+rVV10": 10.3, "LDA": 0.6, "HSE06-D3(BJ)": 10.3}, {"member": "ZrSSe (Se–Zr–S from the bottom)", "r²SCAN+rVV10": 58.8, "LDA": 91.7, "HSE06-D3(BJ)": 46.1}, {"member": "ZrSSe (S–Zr–Se from the bottom)", "r²SCAN+rVV10": 15.2, "LDA": 21.0, "HSE06-D3(BJ)": 22.6}, {"member": "ZrSe₂", "r²SCAN+rVV10": 50.6, "LDA": 77.3, "HSE06-D3(BJ)": 39.3}, {"member": "ZrS₂", "r²SCAN+rVV10": 7.9, "LDA": 14.7, "HSE06-D3(BJ)": 2.0}], "agreement": {"margin": 1.0, "all methods": {"on_each_member's_sign": {"disagree": 0, "too_close_to_tell": 3}, "on_each_pair's_order": {"agree": 148, "disagree": 30, "too_close_to_tell": 12}}, "LDA against r²SCAN+rVV10": {"on_each_member's_sign": {"disagree": 0, "too_close_to_tell": 3}, "on_each_pair's_order": {"agree": 162, "disagree": 14, "too_close_to_tell": 14}, "mean_difference": 11.2, "mean_absolute_difference_as_percent_of_the_mean_size": 61.4, "mean_absolute_difference_in_changes_between_members_as_percent_of_their_mean_size": 83.2}, "HSE06-D3(BJ) against r²SCAN+rVV10": {"on_each_member's_sign": {"agree": 19, "disagree": 0, "too_close_to_tell": 1}, "on_each_pair's_order": {"agree": 170, "disagree": 9, "too_close_to_tell": 11}, "mean_difference": -2.47, "mean_absolute_difference_as_percent_of_the_mean_size": 19.3, "mean_absolute_difference_in_changes_between_members_as_percent_of_their_mean_size": 30.0}}}, {"quantity": "the barrier to sliding out of the lower hollow, in meV per cell"}, {"quantity": "the binding energy, in meV/Å²"}, {"quantity": "the spacing in the lower hollow, in Å", "methods_and_checks": ["Plane-wave PAW DFT in VASP, for free-standing layers with static nuclei, each in its method's own structure. Any values in HSE06 or the RPA are instead single points on the r²SCAN+rVV10 structures. Each layer's type of structure is assumed, and it may never have been made in that form. r²SCAN+rVV10's steps are 10% off measured ones in bilayers and 20% in thicker stacks, for BN and dichalcogenides. It puts MoS₂'s above those of WS₂, MoSe₂ and WSe₂, where the one study of all four puts it lowest. Barriers, binding energies and gaps weren't checked against measurements, and the one wall's width that was is 51% too large. "], "members": [{"member": "CdCl₂", "r²SCAN+rVV10": 3.176, "LDA": 3.018}, {"member": "CdI₂-type ZnBr₂", "note": "Its own record lists a doubt.", "r²SCAN+rVV10": 3.324, "LDA": 3.15}, {"member": "GaSe", "r²SCAN+rVV10": 3.331, "LDA": 3.143}, {"member": "GaSe-type AlSe", "r²SCAN+rVV10": 3.358, "LDA": 3.174}, {"member": "GaSe-type GaInS₂ (S–Ga–In–S from the bottom)", "r²SCAN+rVV10": 3.243, "LDA": 2.966}, {"member": "GaSe-type GaInS₂ (S–In–Ga–S from the bottom)", "r²SCAN+rVV10": 3.212, "LDA": 3.024}, {"member": "GaSe-type Ga₂SSe (Se–Ga–Ga–S from the bottom)", "r²SCAN+rVV10": 3.346, "LDA": 3.153}, {"member": "GaSe-type Ga₂SSe (S–Ga–Ga–Se from the bottom)", "r²SCAN+rVV10": 3.27, "LDA": 3.005}, {"member": "HfSSe (Se–Hf–S from the bottom)", "r²SCAN+rVV10": 3.196, "LDA": 2.944}, {"member": "HfSSe (S–Hf–Se from the bottom)", "r²SCAN+rVV10": 3.155, "LDA": 2.931}, {"member": "HfSe₂", "r²SCAN+rVV10": 3.182, "LDA": 2.929}, {"member": "MgBr₂", "r²SCAN+rVV10": 3.342, "LDA": 3.139}, {"member": "PtSe₂", "r²SCAN+rVV10": 3.234, "LDA": 2.789}, {"member": "SnSSe (Se–Sn–S from the bottom)", "r²SCAN+rVV10": 3.259, "LDA": 2.968}, {"member": "SnSSe (S–Sn–Se from the bottom)", "r²SCAN+rVV10": 3.117, "LDA": 2.825}, {"member": "SnSe₂", "r²SCAN+rVV10": 3.205, "LDA": 2.922}, {"member": "SnS₂", "r²SCAN+rVV10": 3.184, "LDA": 2.888}, {"member": "ZrSSe (Se–Zr–S from the bottom)", "r²SCAN+rVV10": 3.16, "LDA": 2.888}, {"member": "ZrSSe (S–Zr–Se from the bottom)", "r²SCAN+rVV10": 3.124, "LDA": 2.886}, {"member": "ZrSe₂", "r²SCAN+rVV10": 3.146, "LDA": 2.878}, {"member": "ZrS₂", "r²SCAN+rVV10": 3.126, "LDA": 2.878}], "agreement": {"margin": 0.005, "all methods": {"on_each_member's_sign": {"agree": 21, "disagree": 0}, "on_each_pair's_order": {"agree": 157, "disagree": 41, "too_close_to_tell": 12}}, "LDA against r²SCAN+rVV10": {"on_each_member's_sign": {"agree": 21, "disagree": 0}, "on_each_pair's_order": {"agree": 169, "disagree": 29, "too_close_to_tell": 12}, "mean_difference": -0.247, "mean_absolute_difference_as_percent_of_the_mean_size": 7.7, "mean_absolute_difference_in_changes_between_members_as_percent_of_their_mean_size": 72.8}}}, {"quantity": "the gap in the hollow that is lower in r²SCAN+rVV10, in eV", "methods_and_checks": ["Plane-wave PAW DFT in VASP, for free-standing layers with static nuclei, each in its method's own structure. Any values in HSE06 or the RPA are instead single points on the r²SCAN+rVV10 structures. Each layer's type of structure is assumed, and it may never have been made in that form. r²SCAN+rVV10's steps are 10% off measured ones in bilayers and 20% in thicker stacks, for BN and dichalcogenides. It puts MoS₂'s above those of WS₂, MoSe₂ and WSe₂, where the one study of all four puts it lowest. Barriers, binding energies and gaps weren't checked against measurements, and the one wall's width that was is 51% too large. "], "members": [{"member": "CdCl₂", "r²SCAN+rVV10": 2.215, "LDA": 1.802, "HSE06": 2.656}, {"member": "CdI₂-type ZnBr₂", "note": "Its own record lists a doubt.", "r²SCAN+rVV10": 2.435, "LDA": 1.995, "HSE06": 2.928}, {"member": "GaSe", "r²SCAN+rVV10": 2.064, "LDA": 1.602, "HSE06": 2.48}, {"member": "GaSe-type AlSe", "r²SCAN+rVV10": 1.935, "LDA": 1.514, "HSE06": 2.313}, {"member": "GaSe-type GaInS₂ (S–Ga–In–S from the bottom)", "r²SCAN+rVV10": 1.827, "LDA": 1.455, "HSE06": 2.28}, {"member": "GaSe-type GaInS₂ (S–In–Ga–S from the bottom)", "r²SCAN+rVV10": 1.565, "LDA": 1.214, "HSE06": 1.979}, {"member": "GaSe-type Ga₂SSe (Se–Ga–Ga–S from the bottom)", "r²SCAN+rVV10": 2.142, "LDA": 1.684, "HSE06": 2.584}, {"member": "GaSe-type Ga₂SSe (S–Ga–Ga–Se from the bottom)", "r²SCAN+rVV10": 2.04, "LDA": 1.617, "HSE06": 2.506}, {"member": "HfSSe (Se–Hf–S from the bottom)", "r²SCAN+rVV10": 0.993, "LDA": 0.575, "HSE06": 1.402}, {"member": "HfSSe (S–Hf–Se from the bottom)", "r²SCAN+rVV10": 1.053, "LDA": 0.638, "HSE06": 1.463}, {"member": "HfSe₂", "r²SCAN+rVV10": 0.933, "LDA": 0.342, "HSE06": 1.282}, {"member": "MgBr₂", "r²SCAN+rVV10": 2.361, "LDA": 2.007, "HSE06": 2.79}, {"member": "PtSe₂", "r²SCAN+rVV10": 1.358, "LDA": 1.079, "HSE06": 1.773}, {"member": "SnSSe (Se–Sn–S from the bottom)", "r²SCAN+rVV10": 0.898, "LDA": 0.573, "HSE06": 1.342}, {"member": "SnSSe (S–Sn–Se from the bottom)", "r²SCAN+rVV10": 0.674, "LDA": 0.417, "HSE06": 1.089}, {"member": "SnSe₂", "r²SCAN+rVV10": 0.759, "LDA": 0.451, "HSE06": 1.16}, {"member": "SnS₂", "r²SCAN+rVV10": 0.848, "LDA": 0.549, "HSE06": 1.315}, {"member": "ZrSSe (Se–Zr–S from the bottom)", "r²SCAN+rVV10": 0.789, "LDA": 0.433, "HSE06": 1.196}, {"member": "ZrSSe (S–Zr–Se from the bottom)", "r²SCAN+rVV10": 0.85, "LDA": 0.519, "HSE06": 1.257}, {"member": "ZrSe₂", "r²SCAN+rVV10": 0.742, "LDA": 0.231, "HSE06": 1.106}, {"member": "ZrS₂", "r²SCAN+rVV10": 0.815, "LDA": 0.486, "HSE06": 1.237}]}]}